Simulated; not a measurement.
{"formula": "Ba2IrCuGa6", "space_group": "R-3m", "property": "orbital make-up of the electronic states", "method": {"name": "r²SCAN, with Löwdin's projections of the states", "program": "our DFT code", "known_error": "In our tests on 61 crystals, our DFT code and VASP agreed within 0.05 eV on a centre and 1 point on a share nine times in ten, but another choice of orbitals often changes a share by 10 to 60% of itself, and typically moves a centre by 0.1 eV, or by 0.3 for an early metal's d and 0.7 for a metal's p."}, "notes": ["Our DFT code projects the states on free atoms' orbitals, made orthogonal by Löwdin's method, and our own script averages over energy, so counts and shares are approximate.", "A shell's centre is the mean energy of the middle 80% of its filled states, over all its element's atoms, and its marks are the means around their 10% and 90% points. Its count includes its share of the bonds, so a formally empty shell has one too.", "Energies are from the Fermi level, and states are counted down to −12 eV, or −17 for Ba 5p, Ga 4s and Ga 4p. A shell may have gaps between its marks, so its centre is a mean and needn't be a level. Weight in a distant band can pull a mark far out, and the centre too.", "Densities of states are of both spins, and are converged to about 5%, except beside narrow peaks and in dips. Those at the Fermi level are averaged over about 0.1 eV, so beside a steep edge they take in its tail.", "The rest of the states lies in shells that aren't named, such as most elements' outer s, or in no orbital, as between the atoms. Most metals' empty p shells aren't projected on, so their neighbours' counts and shares take in part of that weight.", "The empty d shell of Ba is projected on for the shares, and not for the counts.", "The d shell of Ba is wide enough to take in part of the neighbours' states, so its weight at the Fermi level can be too high.", "These states are calculated without spin–orbit coupling, which would split Ba 5p and Ir 5d."], "values": {"filled_shells": {"Ba 5p": {"electrons_per_atom": 5.9, "centre_eV": -14.0, "lower_mark_eV": -14.3, "upper_mark_eV": -13.3}, "Ir 5d": {"electrons_per_atom": 8.1, "centre_eV": -3.1, "lower_mark_eV": -5.2, "upper_mark_eV": -1.1}, "Cu 3d": {"electrons_per_atom": 9.7, "centre_eV": -3.55, "lower_mark_eV": -4.3, "upper_mark_eV": -2.8}, "Ga 4s": {"electrons_per_atom": 1.2, "centre_eV": -6.47, "lower_mark_eV": -9.4, "upper_mark_eV": -2.3}, "Ga 4p": {"electrons_per_atom": 2.3, "centre_eV": -3.22, "lower_mark_eV": -8.5, "upper_mark_eV": -0.5}}, "states_at_the_fermi_level_per_eV_per_atom": 0.42, "mean_states_per_eV_per_atom_in_ranges_from_the_fermi_level": {"−1.5 to 0 eV": 0.44, "−0.3 to 0 eV": 0.47, "0 to 0.3 eV": 0.35, "0 to 1.5 eV": 0.35}, "shares_at_the_fermi_level_percent": {"Ga 4p": 52, "Ba 5d": 16, "Ir 5d": 15, "Ga 4s": 9, "Cu 3d": 3, "the rest": 6}, "states_at_the_fermi_level_per_eV_per_atom_of_its_element": {"Ba 5d": 0.33, "Ir 5d": 0.63, "Cu 3d": 0.11, "Ga 4s": 0.06, "Ga 4p": 0.36}}, "structure": {"cell": {"a": 6.583, "c": 17.648}, "sites": [["Ba", "6c", 0, 0, 0.2059], ["Ir", "3a", 0, 0, 0], ["Cu", "3b", 0, 0, 0.5], ["Ga", "18h", 0.1329, 0.8671, 0.614]], "relaxed_in": "r²SCAN", "starting_structure": "a calculated one from the Alexandria database"}, "ground_state": {"method": "r²SCAN", "program": "our DFT code", "energy_above_hull_meV_per_atom": 64, "magnetic_order": "none"}, "notes_on_the_results": {"notes": ["Within 1.5 eV of the Fermi level the density of states, per eV and atom and averaged over about 0.1 eV, is highest (0.64) at −0.80 eV. It stays above half of that from −1.18 to +0.68 eV. Within 1.5 eV of the Fermi level it is lowest (0.27) at +0.80 eV.", "The remaining notes are on the crystal's structure and ground state.", "The crystal's relaxation began in space group C2/m with 10 atoms in the primitive cell, and ended within 0.03 Å of the higher symmetry of space group R-3m."]}, "run_times": {"this_property": ["Our DFT code, r²SCAN single point with density of states, 2 runs (10 atoms, 294 k-points, 1,584-point k-mesh for the density of states): 44 to 51 s each on 16 vCPUs (AMD EPYC).", "Of these, the runs added for the analysis of the shells (methods run: r²SCAN) used 14 vCPU-minutes.", "Of these, the runs added for the analysis of the Fermi level (methods run: r²SCAN) used 12 vCPU-minutes.", "A calculation may also rest on runs that weren't added for it."]}}